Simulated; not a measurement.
{"formula": "Ru2NbSn", "space_group": "I4/mmm", "property": "electric field gradients and quadrupole couplings", "method": {"name": "r²SCAN", "program": "dft", "known_error": "In our tests on 74 crystals, none a known magnet or with a U, 83 quadrupole couplings lay typically 10% from the measured ones, but small ones can be far off, and in four salts with nearly degenerate d orbitals Fe's Mössbauer splittings were mostly 1.6 to 3 times too large."}, "notes": ["The gradients are for atoms at rest. Vzz is the tensor's principal value of largest size. A coupling is the size of eQVzz/h, for the isotope's tabulated quadrupole moment Q (Stone, IAEA, INDC(NDS)-0833, 2021).", "Spin–orbit coupling is left out, which can move the gradients at and beside Sn. In our tests it moved some heavy elements' by next to nothing, and Bi's in Bi₂Se₃ by over half.", "The gradients are those of the magnetic state, whose order, uneven filling of the orbitals or slight distortion can give a site a gradient or an asymmetry that the structure's symmetry forbids. Where it makes a site's atoms differ, the largest is given. An NQR line leaves out the hyperfine field of that order, which would split it.", "The remaining notes are on the crystal's structure and ground state.", "The magnetic orders were compared without spin–orbit coupling, which is strong on Ru, and can change which is lowest.", "r²SCAN can give a metal moments that are too large, or that the real one lacks, and can choose the wrong order."], "caution": "Some of these results are doubtful; see the notes after them.", "structure": {"cell": {"a": 4.57, "c": 6.172}, "sites": [["Ru", "4d", 0, 0.5, 0.25], ["Nb", "2a", 0, 0, 0], ["Sn", "2b", 0, 0, 0.5]], "relaxed_in": "r²SCAN", "starting_structure": "a calculated one from the Open Quantum Materials Database"}, "values": {"sites": {"Ru": {"Vzz_1e21_V_per_m2": -0.27, "asymmetry": 0.0, "isotope": "101Ru", "quadrupole_coupling_size_MHz": 2.95, "highest_NQR_line_MHz": 0.886}, "Nb": {"Vzz_1e21_V_per_m2": -0.54, "asymmetry": 0.0, "Vzz_axis": "along c (towards a neighbouring Sn)", "isotope": "93Nb", "quadrupole_coupling_size_MHz": 4.17, "highest_NQR_line_MHz": 0.695}, "Sn": {"Vzz_1e21_V_per_m2": -0.91, "asymmetry": 0.0}}}, "ground_state": {"method": "r²SCAN", "program": "dft", "energy_above_hull_meV_per_atom": 44, "magnetic_order": "antiferromagnetic"}, "notes_on_the_results": {"notes": ["By Löwdin's projections, Nb's d orbitals hold 4.07 electrons, and dxy + dx²−y² − (dxz + dyz)/2 − dz² is −0.04, with z along the axis of Vzz. These counts move charge from anions to cations, so they compare only between sites with like neighbours, and to about 0.03 electron. A positive imbalance makes Vzz more positive, but uneven p orbitals, which aren't counted, often outweigh it.", "At Ru and Sn, a coarser mesh of k-points may change the gradient by up to a quarter, or by 0.04 × 10²¹ V/m² where it is small.", "The remaining notes are on the crystal's structure and ground state.", "The crystal's relaxation began in space group Fm-3m with 4 atoms in the primitive cell, and didn't keep that symmetry.", "Another structure of this formula, one from OQMD in space group I4/mmm too, with much the same sites, lies 23 meV per atom below the crystal.", "Against the structure on which the magnetic orders were first compared, the lowest one's relaxation strains the crystal by up to 3.0%."]}, "run_times": {"this_property": ["r²SCAN single point with electric field gradients, 2 runs (8 atoms, spin-polarised): 27 s (2,916 k-points) and 27 s (1,372 k-points) on 16 vCPUs.", "r²SCAN single point (8 atoms, 1,728 k-points, spin-polarised): 33 s on 16 vCPUs (Intel Xeon).", "Together these used 23 vCPU-minutes."]}}